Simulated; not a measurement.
{"formula": "Ca2SnGeSe4", "space_group": "P2/m", "property": "effective masses", "method": {"name": "r²SCAN+rVV10 without spin–orbit coupling or phonons, as the bare bands' conductivity masses, averaged over each edge's carriers at 300 K", "program": "The DFT code and BoltzTraP2 26.3.1", "known_error": "In our tests against HSE06 with spin–orbit coupling, r²SCAN's mean masses were 8% off for the electrons of 12 semiconductors and 13% off for the holes of nine, which were mostly too light."}, "notes": ["A carrier's mass is the harmonic mean over directions.", "The distance to the next band is the least at one k-point, among the states within 0.1 eV of the edge.", "Spin–orbit coupling on its heavy atoms can change the masses markedly.", "Coordinates of k are in the reciprocal axes of the conventional cell.", "The remaining notes are on the crystal's structure and ground state.", "The gap in r²SCAN+rVV10 is typically 20 to 30% too narrow, by our tests."], "structure": {"cell": {"a": 7.2, "b": 4.152, "c": 7.248, "beta": 109.29}, "sites": [["Ca", "1a", 0, 0, 0], ["Ca", "1e", 0.5, 0.5, 0], ["Sn", "1f", 0, 0.5, 0.5], ["Ge", "1g", 0.5, 0, 0.5], ["Se", "2m", 0.2585, 0, 0.7521], ["Se", "2n", 0.2592, 0.5, 0.2543]], "relaxed_in": "r²SCAN+rVV10", "starting_structure": "a calculated one from the Alexandria database"}, "values": {"electron_mass_mₑ": 0.28, "electron_masses_by_direction_mₑ": {"along b": 0.2, "along a": 0.22, "normal to the ab plane": 0.86}, "electron_density_of_states_mass_mₑ": 0.3, "effective_density_of_conduction_states_at_300_K_per_cm3": 4.2e+18, "conduction_bottom_at": "zone-boundary point k = (0, 0, 0.5)", "distance_to_the_next_conduction_band_eV": 0.68, "hole_mass_mₑ": 0.39, "hole_masses_by_direction_mₑ": {"at 14° from [101]": 0.33, "along b": 0.39, "at 15° from [10−1]": 0.46}, "hole_density_of_states_mass_mₑ": 0.36, "effective_density_of_valence_states_at_300_K_per_cm3": 5.3e+18, "valence_top_at": "zone-boundary point k = (0, 0, 0.5)", "distance_to_the_next_valence_band_eV": 1.03}, "ground_state": {"method": "r²SCAN+rVV10", "program": "dft", "energy_above_hull_meV_per_atom": 103, "magnetic_order": "none"}, "run_times": {"this_property": ["r²SCAN+rVV10 single point with band energies, 2 runs (8 atoms, 48 k-points): 7 s (bands at 14 k-points) and 18 s (bands at 78 k-points) on 4 vCPUs (AMD EPYC).", "r²SCAN+rVV10 single point with band energies, 4 runs (8 atoms, 48 k-points): from 10 s to 16 s (both of those: bands at 320 k-points) on 16 vCPUs (AMD EPYC), summing to 55 s.", "BoltzTraP2, band interpolation and Boltzmann transport (8 atoms, 2 bands, 592 irreducible k-points): 22 s on 4 vCPUs (AMD EPYC).", "Together these used 18 vCPU-minutes."]}}